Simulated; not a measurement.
{"formula": "MnPdAu", "space_group": "Cm", "property": "Bader charges", "method": {"name": "r²SCAN, with Bader's analysis of the density", "program": "our DFT code", "known_error": "In our tests on over 100 crystals, our DFT code's and VASP's mean charges of an element differed by 0.01 e in the median, and by about 0.3 e at most, in perchlorates, where our DFT code's match a calculation with all the electrons."}, "notes": ["A Bader charge is not an oxidation state: in a salt it's usually smaller, and in an alloy it also counts how the atoms share the space.", "Our own script averages the atoms' charges, and gives any maximum of the density on a bond between two like atoms of a non-metal or metalloid to those atoms.", "Electrons between the atoms, as in an electride, count as an atom's unless the density has a maximum there.", "The values leave out spin–orbit coupling.", "The remaining notes are on the crystal's structure and ground state.", "r²SCAN can give a metal moments that are too large, or that the real one lacks, and can choose the wrong order.", "r²SCAN's large moments on Mn made several metals' volumes over 5% too large in our tests."], "caution": "The crystal's structure or ground state is in some doubt; see the notes after the results.", "values": {"mean_charges_e": {"Mn": 0.96, "Pd": -0.39, "Au": -0.57}, "mean_basin_volumes_Å3": {"Mn": 11.1, "Pd": 16.9, "Au": 19.3}}, "structure": {"cell": {"a": 9.162, "b": 3.708, "c": 2.917, "beta": 107.52}, "sites": [["Mn", "2a", 0, 0, 0], ["Pd", "2a", 0.3473, 0, 0.3452], ["Au", "2a", 0.6684, 0, 0.6693]], "relaxed_in": "r²SCAN", "starting_structure": "a calculated one from the Alexandria database"}, "ground_state": {"method": "r²SCAN", "program": "our DFT code", "energy_above_hull_meV_per_atom": 28, "magnetic_order": "antiferromagnetic"}, "notes_on_the_results": {"notes": ["The remaining notes are on the crystal's structure and ground state.", "The crystal's relaxation began in space group I4mm with 3 atoms in the primitive cell, and didn't keep that symmetry.", "The pattern of the opposed spins is in doubt, since the order that was lowest in rougher runs seems to lack a change of structure by which the ground state gained.", "Against the structure on which the magnetic orders were first compared, the lowest one's relaxation strains the crystal by up to 13.5%."]}, "run_times": {"this_property": ["Our DFT code, r²SCAN single point with Bader charges (6 atoms, 972 k-points, spin-polarised): 68 s on 16 vCPUs (AMD EPYC)."]}}